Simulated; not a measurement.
{"formula": "Nb3Ga", "space_group": "Pm-3n", "property": "relaxed structure and formation energy", "method": {"name": "r²SCAN", "program": "dft", "known_error": "On alloys and other crystals with few anions or none in our tests, it missed measured formation enthalpies by 0.05 eV per atom and volumes by 1.5% on average."}, "notes": ["A learned potential took the relaxation's first steps, and DFT finished it. No distortion of lower symmetry was looked for, except any that an order of spins or orbitals brings, so the crystal may be unstable against one.", "The hull is built from a list of measured and predicted phases of these elements, in the same method. Most of those were relaxed by a learned potential and then loosely by DFT, which in a few left the potential's cell as it was.", "In our tests the cohesive energies of 22 transition metals missed by 0.4 eV per atom on average, and a compound carries its elements' errors in proportion.", "The states at the Fermi level are averaged over about 0.1 eV.", "The formation energy is relative to bcc Nb and α-Ga.", "Our list of phases has no other structure of this formula, so none was compared."], "structure": {"cell": {"a": 5.164}, "sites": [["Nb", "6c", 0.25, 0, 0.5], ["Ga", "2a", 0, 0, 0]], "relaxed_in": "r²SCAN", "before_relaxation": {"source": "a measured one from the Crystallography Open Database", "space_group": "Pm-3n", "cell": {"a": 5.164}, "sites": [["Nb", "6c", 0.25, 0, 0.5], ["Ga", "2a", 0, 0, 0]]}}, "values": {"formation_energy_eV_per_atom": -0.236, "energy_above_hull_meV_per_atom": 45, "cohesive_energy_eV_per_atom": 5.77, "band_gap_eV": 0.0, "states_at_fermi_level_per_eV_per_atom": 1.55, "unenhanced_sommerfeld_coefficient_mJ_per_K2_per_mol_of_atoms": 3.64, "density_g_per_cm3": 8.41, "volume_Å3_per_atom": 17.21, "magnetic_order": "none", "dimensions_of_bonding": 3, "is_polar": false, "nearest_neighbours_Å": {"Nb–Nb": 2.58, "Nb–Ga": 2.89}, "neighbours": {"Nb": "10 Nb (2 at 2.58 and 8 at 3.16 Å) and 4 Ga at 2.89 Å", "Ga": "12 Nb at 2.89 Å [icosahedron]"}, "lowest_mixture_of_other_formulas": [{"formula": "Nb3Ga2", "space_group": "P4/mbm", "share_of_atoms": 0.625, "formation_energy_eV_per_atom": -0.449, "structure_is_from": "the Materials Project"}, {"formula": "Nb", "share_of_atoms": 0.375}], "energy_above_that_mixture_meV_per_atom": 45}, "measured": ["Measured at an unlisted temperature: a = 5.164 Å (Zeitschrift für Metallkunde 68, 421, 1977; COD 1522559). The relaxed volume is the same.", "The measured Debye temperature is 280 K, from the low-temperature heat capacity (quoted by Stewart, arXiv:1505.06393, 2015).", "The measured superconducting critical temperature is about 20.3 K (quoted by Ng, arXiv:math/0004151, 2000).", "The measured Sommerfeld coefficient is 46 ± 8 mJ/K² per mole of formula units, by heat capacity (quoted by Stewart, arXiv:1505.06393, 2015).", "Measured: Sommerfeld coefficient 11.5 mJ/(K²·mol of atoms) (A15).", "Measured: Sommerfeld coefficient 11.5 mJ/(K² mol of atoms) (give or take 8, by heat capacity).", "Measured: band gap 0 eV (A15, a metal, no gap).", "Measured: volume 17.21 Å³/atom (diffraction)."], "notes_on_the_results": {"notes": ["The relaxed crystal is itself among the listed phases, one from the Materials Project, and the Materials Project or the COD lists a sample in its space group.", "No lower state came from starting with parallel or opposed spins."]}, "run_times": {"relaxation_and_ground_state": ["r²SCAN single point, 9 runs: from 3 s (8 atoms, 256 k-points, light settings) to 2.0 min (16 atoms, 128 k-points, spin-polarised, light settings) on 4 vCPUs (Intel Xeon), summing to 5.1 min.", "r²SCAN single point, 2 runs (16 atoms, 128 k-points, spin-polarised, light settings): 21 to 24 s each on 16 vCPUs (AMD EPYC).", "r²SCAN relaxation (8 atoms, 7×7×7 k-mesh, 5 steps): 30 s on 4 vCPUs (Intel Xeon).", "r²SCAN single point with band energies, 2 runs (8 atoms, 500 k-points, bands at 78 k-points): 15 to 31 s each on 4 vCPUs (Intel Xeon).", "Together these used 38 vCPU-minutes."]}}